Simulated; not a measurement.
{"formula": "Cu3Cr3Te8", "space_group": "R-3m", "property": "relaxed structure and formation energy", "method": {"name": "r²SCAN", "program": "dft", "known_error": "On magnetic metals in our tests, it missed measured formation enthalpies by 0.08 eV per atom and volumes by 2% on average. Its competing phases and elements may have used any of our builds. Put on one zero, their energies agreed within 0.13 meV per atom in nine of ten, but about one magnetic run in fifty ended in another state."}, "notes": ["A learned potential took the relaxation's first steps, and DFT finished it. No distortion of lower symmetry was looked for, except any that an order of spins or orbitals brings, so the crystal may be unstable against one.", "The values with spin–orbit coupling rest on a further run, with no atom moved and the spins started along c. All the others leave it out.", "The hull is built from a list of measured and predicted phases of these elements, in the same method. Most of those were relaxed by a learned potential and then loosely by DFT, which in a few left the potential's cell as it was.", "In our tests the cohesive energies of 22 transition metals missed by 0.4 eV per atom on average, and a compound carries its elements' errors in proportion.", "The states at the Fermi level are averaged over about 0.1 eV.", "A label such as Cu1 counts that element's sites, in the structure's order.", "The formation energy is relative to fcc Cu, antiferromagnetic bcc Cr and trigonal Te.", "Our list of phases has no other structure of this formula, so none was compared.", "r²SCAN can give a metal moments that are too large, or that the real one lacks, and can choose the wrong order."], "structure": {"cell": {"a": 7.861, "c": 19.531}, "sites": [["Cu", "3a", 0, 0, 0], ["Cu", "6c", 0, 0, 0.3743], ["Cr", "9d", 0.5, 0, 0.5], ["Te", "6c", 0, 0, 0.2433], ["Te", "18h", 0.1577, 0.8423, 0.086]], "relaxed_in": "r²SCAN", "before_relaxation": {"source": "a calculated one from the Alexandria database", "space_group": "R-3m", "cell": {"a": 7.85, "c": 19.659}, "sites": [["Cu", "3a", 0, 0, 0], ["Cu", "6c", 0, 0, 0.3743], ["Cr", "9d", 0.5, 0, 0.5], ["Te", "6c", 0, 0, 0.2431], ["Te", "18h", 0.1568, 0.8432, 0.0872]]}}, "values": {"formation_energy_eV_per_atom": -0.285, "energy_above_hull_meV_per_atom": 34, "cohesive_energy_eV_per_atom": 3.16, "band_gap_eV": 0.0, "states_at_fermi_level_per_eV_per_atom": 0.43, "unenhanced_sommerfeld_coefficient_mJ_per_K2_per_mol_of_atoms": 1.01, "density_g_per_cm3": 6.52, "volume_Å3_per_atom": 24.88, "magnetic_order": "antiferromagnetic", "kind_of_order_is_decided_in_this_method": true, "net_moment_μB_per_formula_unit": 0.0, "formation_energy_with_spin_orbit_eV_per_atom": -0.285, "band_gap_with_spin_orbit_eV": 0.0, "states_at_fermi_level_with_spin_orbit_per_eV_per_atom": 0.42, "dimensions_of_bonding": 3, "is_polar": false, "nearest_neighbours_Å": {"Cu–Te": 2.55, "Cr–Te": 2.71}, "neighbours": {"Cu1": "6 Te at 2.73 Å [CuTe₆ octahedron, angles 86 to 94°]", "Cu2": "4 Te (3 at 2.55 and 1 at 2.56 Å) [CuTe₄ tetrahedron]", "Cr": "6 Te (4 at 2.71 and 2 at 2.72 Å) [CrTe₆ octahedron, angles 86 to 94°]", "Te1": "1 Cu at 2.56 Å and 3 Cr at 2.72 Å", "Te2": "2 Cu at 2.55 and 2.73 Å and 2 Cr at 2.71 Å"}, "shortest_distances_of_other_pairs_Å": {"Cr–Cr": 3.93, "Cu–Cr": 3.97}, "lowest_mixture_of_other_formulas": [{"formula": "CuCr2Te4", "space_group": "Fd-3m", "share_of_atoms": 0.75, "formation_energy_eV_per_atom": -0.399, "structure_is_from": "the Materials Project"}, {"formula": "CuTe", "space_group": "C2/m", "share_of_atoms": 0.214, "formation_energy_eV_per_atom": -0.091, "structure_is_from": "our own calculations"}, {"formula": "Te", "share_of_atoms": 0.036}], "energy_above_that_mixture_meV_per_atom": 34}, "notes_on_the_results": {"notes": ["Through its 6 Te, Cu1 shares edges with 6 Cr, and corners with 6 Cu (Cu–Te–Cu 122°). Through its 4 Te, Cu2 shares corners with 3 Cu (Cu–Te–Cu 122°) and 9 Cr. Through its 6 Te, Cr shares edges with 2 Cu and 4 Cr, and corners with 6 Cu.", "The CuTe in the mixture lies 12 meV per atom below a measured form, which is in space group Pmmn (COD 1526237).", "The relaxed crystal is itself among the listed phases, one from Alexandria."]}, "run_times": {"relaxation_and_ground_state": ["The learned potential PET-OMat, first guess at the structure, which DFT may not use (14 atoms): 11 s on 4 vCPUs (AMD EPYC).", "r²SCAN single point, 2 runs (14 atoms, spin-polarised): 16 s (3×3×3 k-mesh) and 25 s (5×5×5 k-mesh, light settings) on 4 vCPUs (AMD EPYC).", "r²SCAN single point, 9 runs (spin-polarised): from 9 s (14 atoms, 128 k-points, light settings) to 49 s (28 atoms, 200 k-points) on 16 vCPUs (AMD EPYC), summing to 4.3 min.", "r²SCAN relaxation (14 atoms, 5×5×5 k-mesh, spin-polarised, 5 steps): 21 s on 16 vCPUs (AMD EPYC).", "r²SCAN single point with band energies (28 atoms, 200 k-points, bands at 56 k-points, spin-polarised): 90 s on 16 vCPUs (AMD EPYC).", "r²SCAN single point with density of states (28 atoms, 32 k-points, 256-point k-mesh for the density of states, spin-polarised): 34 s on 16 vCPUs (AMD EPYC).", "r²SCAN+SOC single point with density of states (28 atoms, 32 k-points, 256-point k-mesh for the density of states): 5.9 min on 16 vCPUs (Intel Xeon).", "Together these used 3.4 vCPU-hours."]}}